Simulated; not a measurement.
{"formula": "ZrTiGa2", "space_group": "P4/mmm", "property": "optical response and colour of a metal", "method": {"name": "r²SCAN", "program": "dft", "known_error": "In our tests on 21 metals, its reflectance near 633 nm missed the measured one by 4 percentage points in the median, but by 19 to 28 in copper, TiN and AuAl₂, and in an earlier test by 38 in VN."}, "notes": ["The spectrum is that of independent particles, without local fields or spin–orbit coupling. The free electrons' damping isn't calculated, but taken as 0.1 eV. The transitions between bands are smeared by 0.1 eV, and their lifetimes, which would smooth peaks and dips, are left out.", "A reflectance is a flat surface's at normal incidence, and the colour is that of its mirror reflection in daylight. They and ε are means over polarisations. The film is free-standing and has that mean ε, and the sunlight is AM1.5G. The sphere is far smaller than the wavelength, and a value for a range is a mean over photon energy. The dip is the lowest clear local minimum from 390 to 750 nm, and its place is only rough.", "These are the figures of the magnetic order that is given, and can change much with that order. The plasma energy and colour can be far off if the moments are false. Its magnetic order, with its orbitals, has less symmetry than the structure, and so adds to any difference between polarisations. Domains, or warmth, would average that part out.", "The lowest plasmon is taken as the first energy at which ε₁ rises through zero with an ε₂ under 2, or under 5 if that zero is sharp. The strongest peak of energy loss can lie far higher. Over 8 eV ε₁ often grazes zero, so the plasmon can be many eV wide, and another zero could have counted. Its energy hasn't been tested against measurement.", "The remaining notes are on the crystal's structure and ground state.", "r²SCAN can give a metal moments that are too large, or that the real one lacks, and can choose the wrong order."], "caution": "The crystal's structure or ground state is in some doubt; see the notes after the results.", "values": {"unscreened_plasma_energy_of_free_electrons_eV": 4.18, "polarisation_of_plasmon_and_onset": "across c", "lowest_plasmon_eV": 15.91, "interband_onset_eV": null, "reflectance_percent": {"450 nm": 47, "550 nm": 46, "633 nm": 50, "650 nm": 51}, "permittivity_at_633_nm": {"ε1": 1.2, "ε2": 17}, "dip_in_reflectance": {"wavelength_nm": 520, "reflectance_percent": 46}, "interband_ε2": {"0.5 eV": 55, "0.75 eV": 41, "1 eV": 30, "1.25 eV": 27, "1.5 eV": 22, "2 eV": 17, "3 eV": 17, "5 eV": 12}, "colour_CIELAB": {"L*": 74, "a*": 3, "b*": 0, "C*": 3}, "sunlight_absorbed_by_an_opaque_piece_percent": 45, "daylight_through_a_10_nm_film_percent": 28, "width_of_hyperbolic_range_eV": null, "absorption_of_a_small_sphere_in_water_um2_per_um3": {"400 to 700 nm": 14, "700 to 1350 nm": 5.7}, "mean_interband_ε2_from_800_to_2500_nm": 33}, "structure": {"cell": {"a": 4.116, "c": 4.064}, "sites": [["Zr", "1a", 0, 0, 0], ["Ti", "1c", 0.5, 0.5, 0], ["Ga", "2e", 0, 0.5, 0.5]], "relaxed_in": "r²SCAN", "starting_structure": "a calculated one from the Alexandria database"}, "ground_state": {"method": "r²SCAN", "program": "dft", "energy_above_hull_meV_per_atom": 88, "magnetic_order": "antiferromagnetic"}, "notes_on_the_results": {"notes": ["The free electrons' plasma energy is 4.18 eV (4.3 across c and 3.9 along c). The plasmon is given for light polarised across c, where the crystal conducts best. That polarisation's ε₁ first rises through zero at 1.53 eV, but with an ε₂ of 22 that is too damped to count as a plasmon. The lowest zero that is sharp, or has little loss, is the plasmon at 15.91 eV.", "For light polarised across c, the ε₂ of the transitions between bands is already over 1 at 0.3 eV, the lowest energy that is looked at, so no onset is given. A clear window, in which it stays under 1 just above the plasmon, is looked for only where the plasmon lies under 5 eV.", "The absorption of a small sphere of it in water has no strong, clear peak between 0.5 and 5 eV, but rises to 44 μm² per μm³ by 5 eV. The sphere's plasmon needs ε₁ near −3.5 and a small ε₂.", "From 3.57 eV to 5.91 eV, ε₁ is negative for one polarisation and positive for another, and that is the widest of several such stretches. But to count as hyperbolic it has to be larger in size than ε₂ in both, and no such range is 0.05 eV wide. Within that stretch it comes nearest at 5.52 eV, where ε is −3.8 + 12i across c and 2.4 + 9.1i along c.", "The order of its spins splits polarisations that the structure makes alike, so its contrast between polarisations and any hyperbolic range may owe something to that order, and aren't given as values.", "The remaining notes are on the crystal's structure and ground state.", "In its magnetic order, a distortion strains the crystal by up to 0.4%, which is averaged out in the structure that is given."]}, "run_times": {"this_property": ["r²SCAN single point with independent-particle optics (8 atoms, 700 k-points, 175-point k-mesh for the optics, 114 bands, k·p interpolation between the k-points, spin-polarised): 63 s on 16 vCPUs (AMD EPYC)."]}}